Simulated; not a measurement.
{"formula": "Bi12SnO20", "space_group": "I23", "property": "point defect", "of": {"defect": "O vacancy", "site": ["O", "8c", 0.1888, 0.1888, 0.1888]}, "method": {"name": "HSE06 supercell at one k-point, with the atoms held where r²SCAN left them after a search in PBEsol, and corrected for its size", "program": "VASP 6.6.1, with our DFT code for the band gap and the permittivities, and pydefect 0.10.1 for the correction", "known_error": "Seven anion vacancies' levels were 0.5 eV from measured ones on average."}, "notes": ["In such a compound of Bi, HSE06's gap may be too wide as well as too narrow, and the levels' depths err with it.", "The remaining notes are on the crystal's structure and ground state.", "With spin–orbit coupling a gap in r²SCAN is usually too narrow, so it needn't be nearer the real one than the gap without."], "caution": "Some of these results are doubtful; see the notes after them.", "structure": {"cell": {"a": 10.26}, "sites": [["Bi", "24f", 0.0153, 0.1767, 0.3198], ["Sn", "2a", 0, 0, 0], ["O", "8c", 0.1888, 0.1888, 0.1888], ["O", "8c", 0.3894, 0.3894, 0.3894], ["O", "24f", 0.0119, 0.3661, 0.7455]], "relaxed_in": "r²SCAN", "starting_structure": "a calculated one from the Materials Cloud three-dimensional crystals database, as copied in the data set Massive Atomic Diversity"}, "values": {"host_band_gap_eV": 3.52, "stable_charges": [2, 0], "further_charges_may_be_stable": true, "transition_levels": [{"charges": "+2/0", "above_valence_band_eV": 2.5, "below_conduction_band_eV": 1.01}]}, "ground_state": {"method": "r²SCAN", "program": "our DFT code", "energy_above_hull_meV_per_atom": 16, "magnetic_order": "none"}, "notes_on_the_results": {"notes": ["Charges from +2 to 0 were calculated, in a supercell of 66 atoms whose images lie 10.3 Å apart. There, at one mean-value k-point, away from Γ, VASP relaxed nine defect structures with PBEsol, and then, with r²SCAN, the best at each charge that the defect held. A relaxation stops, often at its first step in the second functional, once it is predicted to gain under 4 meV more in the first or 8 meV in the second, and that gain is counted. One that runs out of steps may have up to 50 meV left. The size correction (after Kumagai and Oba) uses a static permittivity of 39. Of three sites it is on the one that is lowest at a charge of +2, by 0.14 and 0.21 eV in PBEsol. Its other charges were started only there, and on another site its levels may differ.", "VASP then ran HSE06 on three of the defect's structures and on the perfect cell, with the atoms held. Those are the states that were stable in r²SCAN or might become so, and the hybrid hasn't tested any other charge. The valence-band top is the perfect cell's highest level, moved by r²SCAN's step from its k-point to the true top, and the gap of 3.5 eV is HSE06's by our DFT code. These values leave out spin–orbit coupling, which narrows the ground state's gap by 0.28 eV.", "As the Fermi level rises through the gap, the defect's charge seems to go from +2 to 0. (+2/0) lies 2.50 eV above the valence-band top and 1.01 eV below the conduction-band bottom. It takes more than one electron at once (negative U), and there the charge +1 lies 0.28 eV higher. No negative state was found to be stable in the gap.", "Counting from the valence-band top, the study from r²SCAN's energies, in the same gap, has (+2/0) at 2.46 eV.", "At a charge of +2, its 3 nearest Bi (at first 2.23 Å away) move about 0.35 Å outwards. At a charge of 0, its 3 nearest Bi (at first 2.23 Å away) move by up to 0.1 Å outwards and 0.3 Å inwards.", "No run was made at a negative charge, since the search stops where PBEsol shows no level of the defect's own for more electrons, so such a state isn't ruled out.", "The study in r²SCAN has these doubts, which the hybrid hasn't tested. A separate search, for the crystal's neutral vacancies, which our DFT code relaxed from a learned potential's guesses, found this defect lower, with a formation energy at the valence-band top of 0.42 eV at a charge of 0, though perhaps on another site. So a stable charge or a level may be missing or wrong here.", "The remaining notes are on the crystal's structure and ground state.", "The ground state's band edges weren't searched for again with spin–orbit coupling, so its gap with that may be too wide.", "Without spin–orbit coupling, a wide gap in r²SCAN of an oxide of Bi is typically within about 10% of the measured edge of absorption."]}, "run_times": {"this_property": ["Our DFT code, r²SCAN single point (33 atoms, 5×5×5 k-mesh): 16 s on 16 vCPUs (AMD EPYC).", "Our DFT code, HSE06 single point with band energies (33 atoms, 3×3×3 k-mesh, bands at 1 k-point): 96 s on 16 vCPUs (AMD EPYC).", "Our DFT code, r²SCAN single point with band energies (33 atoms, 32 k-points, bands at 4 k-points): 24 s on 4 vCPUs (AMD EPYC).", "Our DFT code, r²SCAN DFPT Γ-point phonons, permittivity and Born charges with their ground state (33 atoms, 3×3×3 k-mesh, further k-points of its own for the field's response): 2.4 min on 16 vCPUs (AMD EPYC).", "pydefect, finite-size charge corrections, 10 runs: 2 to 3 s each on 4 vCPUs, summing to 24 s.", "Its runs, timed or not, include those on the perfect crystal, and the semilocal search for the defect's structures."]}}